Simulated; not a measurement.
{"formula": "Ba4TeSeI2", "space_group": "P2/m", "property": "plasma frequency and Fermi velocity", "method": {"name": "r²SCAN+rVV10", "program": "The DFT code and BoltzTraP2 26.3.1", "known_error": "In our tests on 28 metals, its plasma frequencies missed the measured ones by 13% in the median and were mostly too high, most of all in the magnets Fe and FeSn, at 1.7 and 2.6 times the measured."}, "notes": ["BoltzTraP2 interpolated the bands from 1380 irreducible k-points. The sums over the Fermi surface are at 300 K, without spin–orbit coupling. The plasma frequency is Drude's, unscreened. All electrons are taken to have one mean free path λ, which isn't calculated. Correlations that make electrons heavier are left out."], "structure": {"cell": {"a": 8.386, "b": 4.833, "c": 8.462, "beta": 109.23}, "sites": [["Ba", "2m", 0.2704, 0, 0.7788], ["Ba", "2n", 0.2543, 0.5, 0.2289], ["Te", "1a", 0, 0, 0], ["Se", "1e", 0.5, 0.5, 0], ["I", "1f", 0, 0.5, 0.5], ["I", "1g", 0.5, 0, 0.5]], "relaxed_in": "r²SCAN+rVV10", "starting_structure": "a calculated one from the Alexandria database"}, "values": {"plasma_frequency_eV": 3.11, "rms_fermi_velocity_1e5_m_per_s": 5.86, "resistivity_times_mean_free_path_1e-16_ohm_m2": 31.4, "lowest_plasma_frequency_eV": 3.04, "highest_plasma_frequency_eV": 3.22, "resistivity_times_mean_free_path_along_best_axis_1e-16_ohm_m2": 28.8, "resistivity_times_mean_free_path_along_worst_axis_1e-16_ohm_m2": 33.7}, "ground_state": {"method": "r²SCAN+rVV10", "program": "dft", "energy_above_hull_meV_per_atom": 6, "magnetic_order": "none"}, "notes_on_the_results": {"notes": ["The plasma frequency is 3.22 eV at 16° from the normal to the bc plane, 3.07 at 16° from c and 3.04 along b, with a root mean square of 3.11. On their own k-mesh, these sums have 0.44 states per eV and atom at the Fermi level.", "The resistivity times λ is 28.8 × 10⁻¹⁶ Ω m² at 12° from [101], 32.1 at 11° from [10−1] and 33.7 along b, with a harmonic mean of 31.4."]}, "run_times": {"this_property": ["r²SCAN+rVV10 single point with band energies, 7 runs (8 atoms, 128 k-points): from 11 s (bands at 320 k-points) to 47 s (bands at 490 k-points) on 16 vCPUs, summing to 2.8 min.", "BoltzTraP2, band interpolation and Boltzmann transport, 4 runs (8 atoms, 4 bands): from 3 s (72 irreducible k-points) to 10 s (1,380 irreducible k-points) on 4 vCPUs (AMD EPYC), summing to 21 s.", "Together these used 46 vCPU-minutes."]}}